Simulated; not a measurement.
{"formula": "Rb2Pu2ZrTe6", "space_group": "C2/m", "property": "altermagnetism and spin splitting", "method": {"name": "r²SCAN+rVV10", "program": "dft", "known_error": "Its classing of a given order agreed with a second analysis for all 137 antiferromagnets in our tests, so it is as sure as the calculated order and structure."}, "notes": ["These values belong to the calculated collinear order, which may well not be the real one, and another order would have others.", "The values leave out spin–orbit coupling.", "The remaining notes are on the crystal's structure and ground state.", "A partly filled 5f shell has several states in r²SCAN, and a calculation can end in one that is up to 0.1 eV per atom above the lowest, with another gap and another ranking of the magnetic orders.", "The moments on plutonium are the spins alone, without the orbital moment, which opposes the spin and is usually as large or larger. The real moments on plutonium, and their order, may be quite different, or they may vanish. With five 5f electrons plutonium's real moment is about 1 μB at most, and with six it is zero, so a larger spin here doesn't mean a larger real moment.", "With moments on an open 5f shell, the gap in r²SCAN+rVV10 was typically one to two thirds of HSE06's in our tests, both without spin–orbit coupling, which may narrow them.", "r²SCAN+rVV10 can choose the wrong magnetic order, or give one to a crystal that really has none."], "caution": "The crystal's structure or ground state is in some doubt; see the notes after the results.", "values": {"is_altermagnet": false, "largest_spin_moment_within_a_sphere_μB": 4.95}, "structure": {"cell": {"a": 7.712, "b": 13.152, "c": 8.944, "beta": 107.36}, "sites": [["Rb", "4g", 0, 0.1726, 0], ["Pu", "4h", 0, 0.3321, 0.5], ["Zr", "2c", 0, 0, 0.5], ["Te", "4i", 0.2457, 0, 0.3025], ["Te", "8j", 0.2287, 0.1554, 0.7003]], "relaxed_in": "r²SCAN+rVV10", "starting_structure": "a calculated one from the Alexandria database"}, "ground_state": {"method": "r²SCAN+rVV10", "program": "dft", "energy_above_hull_meV_per_atom": 30, "magnetic_order": "antiferromagnetic"}, "notes_on_the_results": {"notes": ["In the calculated order, spins are opposed in 1/3 of the Pu–Pu pairs at 4.42 Å. The real crystal's pattern can be another.", "It isn't an altermagnet, since a translation takes one spin's atoms to the other's, which makes the two spins' bands the same at every k-point. None of the orders that were searched is one.", "The remaining notes are on the crystal's structure and ground state.", "In its magnetic order, a distortion strains the crystal by up to 0.4%, which is averaged out in the structure that is given.", "The ground state's band edges weren't searched for again with spin–orbit coupling, so its gap with that may be too wide."]}}